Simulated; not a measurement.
{"formula": "DyAl3(BO3)4", "space_group": "R32", "property": "Seebeck coefficient against doping and temperature", "of": {"carriers": "holes"}, "method": {"name": "Boltzmann equation at a constant relaxation time, on HSE06's bands without spin–orbit coupling, as our own script fitted them to its levels and r²SCAN's", "program": "Our DFT code and BoltzTraP2 26.3.1", "known_error": "In our only tests with gaps over 1 eV in r²SCAN, on three oxides and TiCoSb, whose gaps reach 2.2 eV, it fell short of all 14 measured coefficients, typically by a third. Those tests were with spin–orbit coupling."}, "notes": ["BoltzTraP2 interpolated the bands from 85 k-points that symmetry leaves distinct, and misses further points near the edges by about 1 meV.", "Each mass is that of one parabolic band with as many holes and the same conductivity or Seebeck coefficient.", "The values without an axis are for grains of all orientations side by side.", "While one sign of carrier conducts, the coefficient depends on how the relaxation time changes with energy, and not on its length. The second set of values has scattering in proportion to the density of states, which in doped crystals missed measurements by more, nearly always falling short, and sometimes had the wrong sign.", "Doping only moves the Fermi level in the static crystal's bands, which is crude at 10²¹ per cm³. Phonon drag and polarons are left out, and whether the crystal can be so doped or so heated isn't calculated.", "The remaining notes are on the crystal's structure and ground state.", "Dy is calculated as trivalent, with its 4f electrons held in the core, so their moment and levels are left out. Its PAW file is pslibrary's, regenerated with an added f projector that was set by agreement with VASP.", "The gap in r²SCAN is usually too narrow, but the 4f levels that are left out, above all Pr's and Tb's, can really lie inside a wide gap, and make the real one narrower still."], "caution": "Some of these results are doubtful; see the notes after them.", "values": {"net_doping_per_cm3": [1e+18, 1e+19, 1e+20, 1e+21], "seebeck_coefficient_microvolt_per_K": {"300 K": [829, 631, 432, 232], "600 K": [918, 720, 522, 326], "900 K": [962, 764, 566, 368]}, "seebeck_coefficient_with_scattering_by_density_of_states_microvolt_per_K": {"300 K": [976, 778, 580, 385], "600 K": [969, 771, 572, 369], "900 K": [951, 752, 553, 351]}, "seebeck_coefficient_by_axis_microvolt_per_K": {"a": {"300 K": [830, 632, 433, 234], "600 K": [917, 719, 521, 325], "900 K": [956, 758, 559, 361]}, "c": {"300 K": [821, 623, 425, 223], "600 K": [927, 730, 533, 339], "900 K": [1006, 808, 610, 414]}}, "conductivity_over_relaxation_time_1e18_per_ohm_m_s": {"300 K": [0.00075, 0.0075, 0.074, 0.7], "600 K": [0.00065, 0.0065, 0.065, 0.64], "900 K": [0.00081, 0.0081, 0.081, 0.83]}, "conductivity_over_relaxation_time_by_axis_1e18_per_ohm_m_s": {"a": {"300 K": [0.00099, 0.0099, 0.099, 0.92], "600 K": [0.00087, 0.0087, 0.087, 0.86], "900 K": [0.0011, 0.011, 0.11, 1.1]}, "c": {"300 K": [0.00026, 0.0026, 0.026, 0.24], "600 K": [0.00022, 0.0022, 0.022, 0.22], "900 K": [0.00031, 0.0031, 0.031, 0.32]}}, "fermi_level_below_the_valence_band_top_eV": {"300 K": [-0.21, -0.15, -0.09, -0.03], "600 K": [-0.45, -0.33, -0.21, -0.09], "900 K": [-0.7, -0.52, -0.34, -0.15]}, "conductivity_mass_in_electron_masses": {"300 K": [38, 38, 38, 41], "600 K": [43, 43, 43, 44], "900 K": [35, 35, 35, 34]}, "seebeck_mass_in_electron_masses": {"300 K": [13, 13, 13, 13], "600 K": [13, 13, 13, 14], "900 K": [13, 13, 13, 13]}, "highest_power_factor_over_relaxation_time_1e10_W_per_m_K2_s": {"300 K": 3.8, "600 K": 6.9, "900 K": 11}, "doping_at_that_power_factor_per_cm3": {"300 K": 1e+21, "600 K": 1e+21, "900 K": 1e+21}, "seebeck_coefficient_at_that_power_factor_microvolt_per_K": {"300 K": 232, "600 K": 326, "900 K": 368}, "gap_of_these_bands_eV": 7.48}, "structure": {"cell": {"a": 9.283, "c": 7.219}, "sites": [["Dy", "3a", 0, 0, 0], ["Al", "9d", 0.5557, 0, 0], ["B", "3b", 0, 0, 0.5], ["B", "9e", 0.4431, 0, 0.5], ["O", "9e", 0.5914, 0, 0.5], ["O", "9e", 0.8512, 0, 0.5], ["O", "18f", 0.0331, 0.2169, 0.1879]], "relaxed_in": "r²SCAN", "starting_structure": "a measured one from the Crystallography Open Database"}, "ground_state": {"method": "r²SCAN", "program": "our DFT code", "energy_above_hull_meV_per_atom": 0, "magnetic_order_without_4f_moments": "none"}, "notes_on_the_results": {"notes": ["The holes are so heavy that they may hop rather than move in bands, which the calculation assumes.", "The bands are r²SCAN's, corrected by a fit to HSE06's own levels at 56 k-points. Near the edges the fit misses a point that is left out of it by about 2 meV, on average.", "The bands have a gap of 7.48 eV, against a gap of 6.25 eV in r²SCAN. The 4f electrons of Dy are held in the core. That leaves out their moments, which would scatter the carriers, and their levels, which may lie in the gap and trap them.", "Within 0.3 eV of their top, the valence bands have maxima at the zone-boundary point k = (0.5, 0.5, 0) (one valley) and at a point near k = (0, 0, 0.21) (2 valleys, 0.05 eV lower). Here k is in the reciprocal axes of the conventional cell. Valleys with a barrier of under 15 meV between them count as one.", "These bands leave out spin–orbit coupling, which our DFT code can't give with the PAW files that we made to hold 4f in the core. It would change the coefficient wherever it splits or moves a band's edge. In VASP's r²SCAN, the bands have a gap of 6.26 eV with it, and a gap of 6.28 eV without.", "The highest power factor is sought among the dopings of 10¹⁷ to 10²¹ per cm³ that give the coefficient the carriers' own sign, and leave the Fermi level within 0.5 eV of the gap. At 300, 600 and 900 K it is still rising at one of those limits."]}, "run_times": {"this_property": ["Our DFT code, r²SCAN single point with band energies, 2 runs (20 atoms, 4×4×4 k-mesh): 15 s (bands at 8 k-points) and 25 s (bands at 34 k-points) on 4 vCPUs (Intel Xeon).", "Our DFT code, r²SCAN single point with band energies (20 atoms, 4×4×4 k-mesh, bands at 91 k-points): 8 s on 16 vCPUs (AMD EPYC).", "Gaussian-process model of a hybrid's correction to the bands, 3 runs: 2 s each on 4 vCPUs (AMD EPYC), summing to 6 s.", "Our DFT code, HSE06 single point with band energies, 2 runs (20 atoms, 28 k-points, light settings): 1.7 min (bands at 20 k-points) and 2.6 min (bands at 28 k-points) on 16 vCPUs.", "BoltzTraP2, band interpolation and Boltzmann transport (20 atoms, 13 bands, 85 irreducible k-points): 6 s on 4 vCPUs (AMD EPYC).", "BoltzTraP2, band interpolation and search for valleys (20 atoms, 13 bands, 85 irreducible k-points): 2 s on 4 vCPUs (AMD EPYC).", "Together these used 75 vCPU-minutes."]}}